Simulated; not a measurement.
{"series": "Capture at the levels of S_Ge–Sn_Ge in germanium", "what_changes": "the charge", "about": "These values are gathered from the members' own records, and the series may have further members that aren't given here. A pair of members is compared in the methods that have both. The methods disagree on it if two put it in opposite orders, each by more than any stated margin, and it's otherwise too close to tell if one is within that margin. Signs are counted likewise. A percentage is null where the mean size is within the margin. Agreement between methods doesn't show that they're right.", "quantities": [{"quantity": "the level above the valence band, in eV", "methods_and_checks": ["DFT, in supercells of 120 to 224 sites, with the screened hybrid HSE06, r²SCAN with 1/ε∞ of exact exchange (DD-r²SCAN), the middle-range hybrid HISS and plain r²SCAN. Each has its own band edges and its own curves, along the line between the two charges' minima. A small v is a vacancy. HSE06's levels passed their lab check, missing 55 measured ones, mostly in Si, Ge and GaN, by 0.13 eV on average (10% of the gap), while HISS's and r²SCAN's failed it. HSE06's differences within a host missed by 0.14 eV, nearly their own mean size, its only three in oxides were about 0.4 eV too shallow, and no gate oxide or silicon nitride was checked."], "members": [{"member": "(+2/+1)", "HSE06": 0.33, "DD-r²SCAN": 0.23, "HISS": 0.54, "r²SCAN": 0.07}, {"member": "(+1/0)", "note": "Its own record has further notes. In S_Ge–Sn_Ge(0), S has left its site.", "HSE06": 0.46, "DD-r²SCAN": 0.45, "HISS": 0.61}]}, {"quantity": "the mean of the two charges' relaxation energies, in eV", "methods_and_checks": ["DFT, in supercells of 120 to 224 sites, with the screened hybrid HSE06, r²SCAN with 1/ε∞ of exact exchange (DD-r²SCAN), the middle-range hybrid HISS and plain r²SCAN. Each has its own band edges and its own curves, along the line between the two charges' minima. A small v is a vacancy. These missed their lab check: 20 in HSE06, mostly in GaN, were too large by 0.17 eV on average (53% of their mean), as an offset and not a factor, though changes within a host were good to 28%."], "members": [{"member": "(+2/+1)"}, {"member": "(+1/0)", "note": "Its own record has further notes. In S_Ge–Sn_Ge(0), S has left its site. HSE06's and DD-r²SCAN's rest on an extended curve."}]}, {"quantity": "the classical barrier to capturing a hole, in eV, where the level is in the gap and the curves give one under 2.5", "methods_and_checks": ["DFT, in supercells of 120 to 224 sites, with the screened hybrid HSE06, r²SCAN with 1/ε∞ of exact exchange (DD-r²SCAN), the middle-range hybrid HISS and plain r²SCAN. Each has its own band edges and its own curves, along the line between the two charges' minima. A small v is a vacancy. These missed their lab check: half of 16 in HSE06 were 0.12 to 2.3 eV where the measured activation energy is under 0.09, so a high one doesn't show that the real capture is slow."], "members": [{"member": "(+2/+1)"}, {"member": "(+1/0)", "note": "Its own record has further notes. In S_Ge–Sn_Ge(0), S has left its site.", "HSE06": 0.05, "HISS": 0.0}]}]}